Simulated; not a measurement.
{"formula": "Mn2AlB2", "space_group": "P4/mbm", "property": "altermagnetism and spin splitting", "method": {"name": "r²SCAN", "program": "dft", "known_error": "Its classing of a given order agreed with a second analysis for all 137 antiferromagnets in our tests, so it is as sure as the calculated order and structure."}, "notes": ["The remaining notes are on the crystal's structure and ground state.", "r²SCAN can give a metal moments that are too large, or that the real one lacks, and can choose the wrong order."], "caution": "The crystal's structure or ground state is in some doubt; see the notes after the results.", "values": {"is_altermagnet": false, "largest_spin_moment_within_a_sphere_μB": 1.11}, "measured": ["Measured on Mn2AlB2 (Cmmm): ordered moment 0.71 μB (for Mn, 1.6 K, neutron powder diffraction)."], "structure": {"cell": {"a": 5.583, "c": 2.814}, "sites": [["Mn", "4g", 0.1704, 0.6704, 0], ["Al", "2b", 0, 0, 0.5], ["B", "4h", 0.3857, 0.8857, 0.5]], "relaxed_in": "r²SCAN", "starting_structure": "a calculated one from the Alexandria database"}, "ground_state": {"method": "r²SCAN", "program": "dft", "energy_above_hull_meV_per_atom": 39, "magnetic_order": "antiferromagnetic"}, "notes_on_the_results": {"notes": ["In the calculated order, spins are parallel out to 2.69 Å, and opposed in all of the Mn–Mn pairs at 2.81 Å and in none at 2.93 Å. The real crystal's pattern can be another.", "It isn't an altermagnet, since a translation takes one spin's atoms to the other's, which makes the two spins' bands the same at every k-point. None of the orders that were searched is one.", "The remaining notes are on the crystal's structure and ground state.", "The crystal lies 39 meV per atom above another structure of this formula, a measured one (COD 1534243) in space group Cmmm."]}}